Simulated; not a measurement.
{"formula": "Ti4Mn3Cu", "space_group": "P4/mmm", "property": "phonon-limited electrical resistivity", "method": {"name": "An attempt at harmonic phonons and their coupling to each spin's electrons by linear response in PBEsol, without spin–orbit coupling, and then at the Boltzmann equation with the spins held as they came out, whose result our own script scales to the converged plasma energies", "program": "dft"}, "notes": ["Its metals are perfectly ordered here, and a real alloy of them may not be. The resistivity is the ordered model's. Scattering by disorder is left out, and can far outweigh the phonons', so the disordered alloy's may be many times higher.", "Magnons and disorder of the spins are left out. They add to the resistivity and mix the two spins' currents, the more so the nearer the ordering temperature is, which isn't calculated here.", "These numbers are for spins that are held in order, which can itself make directions differ. If the real crystal orders only below 300 K, or not at all, then at 300 K its current isn't polarised, and any disordered moments may scatter more than the phonons do.", "It's in PBEsol since we don't run r²SCAN's linear response on magnets.", "The remaining notes are on the crystal's structure and ground state.", "r²SCAN can give a metal moments that are too large, or that the real one lacks, and can choose the wrong order."], "caution": "Some of these results are doubtful; see the notes after them.", "values": {"resistivity_300K_microohm_cm": null}, "structure": {"cell": {"a": 3.009, "c": 12.181}, "sites": [["Ti", "2g", 0, 0, 0.134], ["Ti", "2g", 0, 0, 0.3671], ["Mn", "1c", 0.5, 0.5, 0], ["Mn", "2h", 0.5, 0.5, 0.2538], ["Cu", "1d", 0.5, 0.5, 0.5]], "relaxed_in": "r²SCAN", "starting_structure": "a guess, made by putting other elements into another crystal's structure, and relaxing or resizing it with learned potentials"}, "ground_state": {"method": "r²SCAN", "program": "dft", "energy_above_hull_meV_per_atom": 9, "magnetic_order": "ferrimagnetic", "kind_of_order_is_decided_in_this_method": false}, "notes_on_the_results": {"notes": ["No value is given. PBEsol loses or turns 83% of its moments, so the response would be of another state than the ground state's. Either state may be the real one.", "The run's numbers follow all the same. They may be far off.", "The DFT code relaxed the crystal again in PBEsol, starting from the ground state's magnetic order, where its volume is 5.4% smaller and its atoms move by up to 0.14 Å. The moments within its atoms' spheres are 84% below the ground state's, and its net moment is 0.47 μB per formula unit, against the ground state's 1.89. Linear response gave its harmonic phonons and their coupling to each spin's electrons, on a mesh that stands for a supercell 12 Å wide.", "With the spins held as they came out, the Boltzmann equation gives a perfect crystal 36.7 μΩ cm from phonons at 300 K, as the inverse of its mean conductivity. It is 36.2 in the plane of a and b, and 37.8 along c. The mean free path, weighted by the current, is 4.00 nm.", "Carriers, in PBEsol: those of the majority spin have a plasma energy of 2.75 eV and 0.50 states per eV per atom, with λ = 0.60 and λ_tr = 0.53. Those of the minority have a plasma energy of 2.93 eV and 0.47 states per eV per atom, with λ = 0.56 and λ_tr = 0.51. λ_tr counts each collision by how much it turns the current.", "By Ziman's formula, each spin's conductivity goes as its plasma energy squared over λ_tr. If only phonons scatter, and no collision flips a spin, the current's spin polarisation is then −9%.", "By Drude's formula, the resistivity is scaled from the plasma energies on the Fermi surface's mesh to the converged ones. On half as many points along each axis of that mesh, it differs by up to 1%. For a spin that carries much of the current, the density of states on the mesh for the Fermi surface is 5% below the converged one, so λ is probably about as much too low. The phonons' own mesh wasn't refined. At q = (0, 0, 0.5), q = (0.5, 0, 0.5) and q = (0.5, 0.5, 0.5) in the reciprocal axes of the cell that is given, where a distortion would double the primitive cell, the phonons are merely interpolated, so an instability there could be missed.", "The remaining notes are on the crystal's structure and ground state.", "The magnetic order is undecided, since the lowest states are too close to rank with confidence."], "on_the_method": {"known_error": "It leaves out magnons and disorder of the spins, and in our tests it gave 0.24 to 0.79 times the measured resistivities of seven magnets that are ordered at 300 K, and Fe's current a polarisation of 21%, against 77% measured in a film (arXiv:2412.20531). Those runs had passed the checks that this one failed."}}, "run_times": {"this_property": ["PBEsol single point, 2 runs (8 atoms, spin-polarised): 14 s (98 k-points) and 26 s (864 k-points) on 4 vCPUs (Intel Xeon).", "PBEsol relaxation (8 atoms, 324 k-points, spin-polarised, 7 steps): 50 s on 4 vCPUs (Intel Xeon).", "PBEsol DFPT electron–phonon coupling with its ground state and Boltzmann resistivity (8 atoms, 432 k-points, 16-point q-mesh, 8,192-point fine k- and q-mesh, spin-polarised): 24 min on 60 vCPUs (Intel Xeon).", "Together these used 24 vCPU-hours."]}}